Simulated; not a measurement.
{"formula": "SrPt3Sn2", "space_group": "P6/mmm", "property": "relaxed structure and formation energy", "method": {"name": "r²SCAN", "program": "our DFT code", "known_error": "On alloys and other crystals with few anions or none in our tests, it missed measured formation enthalpies by 0.05 eV per atom and volumes by 1.5% on average. Its competing phases and elements may have used any of our builds. Put on one zero, their energies agreed within 0.13 meV per atom in nine of ten, but about one magnetic run in fifty ended in another state."}, "notes": ["A learned potential took the relaxation's first steps, and DFT finished it. No distortion of lower symmetry was looked for, except any that an order of spins or orbitals brings, so the crystal may be unstable against one.", "The values with spin–orbit coupling rest on a further run, with no atom moved. All the others leave it out. In our tests on six compounds, our DFT code and VASP differed by 0.01 eV per atom on average in the coupling's effect on the formation energy.", "The hull is built from a list of measured and predicted phases of these elements, in the same method. Most of those were relaxed by a learned potential and then loosely by DFT, which in a few left the potential's cell as it was.", "In our tests the cohesive energies of 22 transition metals missed by 0.4 eV per atom on average, and a compound carries its elements' errors in proportion.", "The states at the Fermi level are averaged over about 0.1 eV.", "The formation energy is relative to fcc Sr (ferromagnetic in r²SCAN, unlike the real metal; the moments lower that metal by about 8 meV per Sr atom), fcc Pt and grey Sn.", "Our list of phases has no other structure of this formula, so none was compared.", "r²SCAN puts grey tin, the reference for Sn, about 0.1 eV per atom too far below white tin, the metal (against the real difference in Mehl et al., arXiv:2010.07168). So a metal's formation energy can be about 0.1 eV too high for each Sn atom, as our fit to measured intermetallics also finds, with a wide scatter. That changes its energy above the hull only where elemental Sn is a competing phase."], "values": {"formation_energy_eV_per_atom": -0.673, "energy_above_hull_meV_per_atom": 125, "cohesive_energy_eV_per_atom": 4.9, "band_gap_eV": 0.0, "states_at_fermi_level_per_eV_per_atom": 0.76, "unenhanced_sommerfeld_coefficient_mJ_per_K2_per_mol_of_atoms": 1.79, "density_g_per_cm3": 11.83, "volume_Å3_per_atom": 21.29, "magnetic_order": "none", "formation_energy_with_spin_orbit_eV_per_atom": -0.635, "band_gap_with_spin_orbit_eV": 0.0, "states_at_fermi_level_with_spin_orbit_per_eV_per_atom": 0.76, "dimensions_of_bonding": 3, "is_polar": false, "nearest_neighbours_Å": {"Pt–Sn": 2.71, "Sr–Sn": 3.42}, "neighbours": {"Sr": "6 Sn at 3.42 Å, 12 Pt at 3.63 Å and 2 Sr at 4.20 Å", "Pt": "4 Sn at 2.71 Å, 4 Pt at 2.96 Å and 4 Sr at 3.63 Å", "Sn": "6 Pt at 2.71 Å, 3 Sr at 3.42 Å and 3 Sn at 3.42 Å"}, "lowest_mixture_of_other_formulas": [{"formula": "SrPt2Sn2", "space_group": "P2_1/m", "share_of_atoms": 0.417, "formation_energy_eV_per_atom": -0.862, "structure_is_from": "OQMD"}, {"formula": "PtSn", "space_group": "P6_3/mmc", "share_of_atoms": 0.333, "formation_energy_eV_per_atom": -0.607, "structure_is_from": "the Materials Project"}, {"formula": "SrPt2", "space_group": "Fd-3m", "share_of_atoms": 0.25, "formation_energy_eV_per_atom": -0.946, "structure_is_from": "the Materials Project"}], "energy_above_that_mixture_meV_per_atom": 125}, "structure": {"cell": {"a": 5.927, "c": 4.199}, "sites": [["Sr", "1a", 0, 0, 0], ["Pt", "3g", 0.5, 0, 0.5], ["Sn", "2c", "1/3", "2/3", 0]], "relaxed_in": "r²SCAN", "before_relaxation": {"source": "a calculated one from the Alexandria database", "space_group": "P6/mmm", "cell": {"a": 5.969, "c": 4.243}, "sites": [["Sr", "1a", 0, 0, 0], ["Pt", "3g", 0.5, 0, 0.5], ["Sn", "2c", "1/3", "2/3", 0]]}}, "notes_on_the_results": {"notes": ["No lower state came from starting with parallel or opposed spins."]}, "run_times": {"relaxation_and_ground_state": ["The learned potential PET-MAD, first guess at the structure, which DFT may not use (6 atoms): 8 s on 4 vCPUs (AMD EPYC).", "Our DFT code, r²SCAN single point, 9 runs: from 8 s (6 atoms, 324 k-points, light settings) to 23 s (12 atoms, 180 k-points, spin-polarised, light settings) on 4 vCPUs (Intel Xeon), summing to 2.4 min.", "Our DFT code, r²SCAN single point, 3 runs (12 atoms, spin-polarised, light settings): from 14 s (162 k-points) to 19 s (180 k-points) on 16 vCPUs (Intel Xeon), summing to 51 s.", "Our DFT code, r²SCAN relaxation (6 atoms, 441 k-points, 5 steps): 15 s on 4 vCPUs (Intel Xeon).", "Our DFT code, r²SCAN single point with band energies (6 atoms, 490 k-points, bands at 164 k-points): 15 s on 4 vCPUs (Intel Xeon).", "Our DFT code, r²SCAN single point with density of states (6 atoms, 175 k-points, 1,400-point k-mesh for the density of states): 11 s on 4 vCPUs (Intel Xeon).", "Our DFT code, r²SCAN+SOC single point with density of states (6 atoms, 175 k-points, 1,400-point k-mesh for the density of states): 26 s on 16 vCPUs (Intel Xeon).", "Together these used 33 vCPU-minutes."]}}